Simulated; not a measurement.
{"formula": "Gd3GaO6", "space_group": "Cmc2_1", "property": "infrared spectrum", "method": {"name": "r²SCAN, from the harmonic vibrations at Γ and the Born charges, with those charges from Berry phases, and with the electronic permittivity in HSE06", "program": "dft", "known_error": "In our tests of r²SCAN on 200 measured infrared and Raman lines of 41 crystals, half of the frequencies were within 1.6% and nine in ten within 7%, soft ones worst, but no intensity was compared with a measurement; none of those tests was on a magnet."}, "notes": ["By symmetry, the optical modes are 13A2, seen in Raman spectra alone; and 16A1 + 12B1 + 16B2, seen in both Raman and infrared spectra.", "The lines are at their harmonic, transverse frequencies. Stability away from Γ wasn't calculated. Intensities are areas, averaged over directions and for a mole of the formula as it's written. A relative one has the largest as 100, and is null where symmetry forbids the line. Brackets give the direction of the field that is absorbed. Only the main shares of the kinetic energy are given. A line with no motion named may still stretch bonds.", "The remaining notes are on the crystal's structure and ground state.", "The gap in r²SCAN is typically 20 to 30% too narrow, by our tests.", "r²SCAN can choose the wrong magnetic order, or give one to a crystal that really has none."], "caution": "Some of these results are doubtful; see the notes after them.", "values": {"infrared_active_lines": 44, "strongest_line_cm-1": 305, "its_intensity_km_per_mol": 1490, "total_intensity_km_per_mol": 7522, "highest_polar_longitudinal_frequency_cm-1": 679, "lines": [{"frequency_cm-1": 71, "symmetry": "A2", "relative_intensity": null, "raman_active": true, "kinetic_energy": "Gd 82%"}, {"frequency_cm-1": 97, "symmetry": "B1 (∥ a)", "relative_intensity": 0, "raman_active": true, "kinetic_energy": "Gd 95%"}, {"frequency_cm-1": 106, "symmetry": "B1 (∥ a)", "relative_intensity": 0, "raman_active": true, "kinetic_energy": "Gd 92%"}, {"frequency_cm-1": 111, "symmetry": "B2 (∥ b)", "relative_intensity": 1, "raman_active": true, "kinetic_energy": "Gd 95%"}, {"frequency_cm-1": 111, "symmetry": "A1 (∥ c)", "relative_intensity": 0, "raman_active": true, "kinetic_energy": "Gd 92%"}, {"frequency_cm-1": 114, "symmetry": "A2", "relative_intensity": null, "raman_active": true, "kinetic_energy": "Gd 96%"}, {"frequency_cm-1": 123, "symmetry": "A1 (∥ c)", "relative_intensity": 0, "raman_active": true, "kinetic_energy": "Gd 56%, Ga 37%"}, {"frequency_cm-1": 126, "symmetry": "A1 (∥ c)", "relative_intensity": 0, "raman_active": true, "kinetic_energy": "Gd 98%"}, {"frequency_cm-1": 131, "symmetry": "B2 (∥ b)", "relative_intensity": 0, "raman_active": true, "kinetic_energy": "Gd 94%"}, {"frequency_cm-1": 131, "symmetry": "A2", "relative_intensity": null, "raman_active": true, "kinetic_energy": "Gd 90%"}, {"frequency_cm-1": 139, "symmetry": "A2", "relative_intensity": null, "raman_active": true, "kinetic_energy": "Gd 75%, Ga 17%"}, {"frequency_cm-1": 156, "symmetry": "B1 (∥ a)", "relative_intensity": 15, "raman_active": true, "kinetic_energy": "Ga 42%, Gd 37%, O 21%", "motion": "shifts GaO₄ groups"}, {"frequency_cm-1": 157, "symmetry": "B2 (∥ b)", "relative_intensity": 0, "raman_active": true, "kinetic_energy": "Gd 52%, Ga 35%"}, {"frequency_cm-1": 169, "symmetry": "A1 (∥ c)", "relative_intensity": 18, "raman_active": true, "kinetic_energy": "O 56%, Ga 26%, Gd 18%", "motion": "shifts GaO₄ groups"}, {"frequency_cm-1": 169, "symmetry": "A2", "relative_intensity": null, "raman_active": true, "kinetic_energy": "Gd 41%, Ga 38%, O 21%"}, {"frequency_cm-1": 178, "symmetry": "B2 (∥ b)", "relative_intensity": 12, "raman_active": true, "kinetic_energy": "Gd 59%, Ga 27%"}, {"frequency_cm-1": 182, "symmetry": "B2 (∥ b)", "relative_intensity": 5, "raman_active": true, "kinetic_energy": "Gd 62%, Ga 32%"}, {"frequency_cm-1": 191, "symmetry": "A1 (∥ c)", "relative_intensity": 0, "raman_active": true, "kinetic_energy": "Gd 52%, Ga 31%, O 18%"}, {"frequency_cm-1": 212, "symmetry": "B1 (∥ a)", "relative_intensity": 3, "raman_active": true, "kinetic_energy": "Gd 81%"}, {"frequency_cm-1": 220, "symmetry": "A1 (∥ c)", "relative_intensity": 0, "raman_active": true, "kinetic_energy": "Gd 76%, O 16%"}, {"frequency_cm-1": 231, "symmetry": "A2", "relative_intensity": null, "raman_active": true, "kinetic_energy": "O 93%", "motion": "turns GaO₄ groups"}, {"frequency_cm-1": 236, "symmetry": "B2 (∥ b)", "relative_intensity": 0, "raman_active": true, "kinetic_energy": "Gd 51%, Ga 30%, O 19%"}, {"frequency_cm-1": 236, "symmetry": "B1 (∥ a)", "relative_intensity": 2, "raman_active": true, "kinetic_energy": "O 95%", "motion": "turns GaO₄ groups"}, {"frequency_cm-1": 238, "symmetry": "A1 (∥ c)", "relative_intensity": 0, "raman_active": true, "kinetic_energy": "O 58%, Ga 25%, Gd 17%", "motion": "stretches Gd–O"}, {"frequency_cm-1": 281, "symmetry": "A2", "relative_intensity": null, "raman_active": true, "kinetic_energy": "O 91%", "motion": "turns GaO₄ groups"}, {"frequency_cm-1": 293, "symmetry": "A1 (∥ c)", "relative_intensity": 18, "raman_active": true, "kinetic_energy": "O 89%", "motion": "stretches Gd–O"}, {"frequency_cm-1": 299, "symmetry": "B1 (∥ a)", "relative_intensity": 79, "raman_active": true, "kinetic_energy": "O 84%", "motion": "stretches Gd–O"}, {"frequency_cm-1": 305, "symmetry": "B2 (∥ b)", "relative_intensity": 100, "raman_active": true, "kinetic_energy": "O 82%", "motion": "bends GaO₄ groups"}, {"frequency_cm-1": 321, "symmetry": "B1 (∥ a)", "relative_intensity": 21, "raman_active": true, "kinetic_energy": "O 92%", "motion": "stretches Gd–O"}, {"frequency_cm-1": 332, "symmetry": "B2 (∥ b)", "relative_intensity": 5, "raman_active": true, "kinetic_energy": "O 97%", "motion": "turns GaO₄ groups"}, {"frequency_cm-1": 337, "symmetry": "B2 (∥ b)", "relative_intensity": 11, "raman_active": true, "kinetic_energy": "O 96%", "motion": "bends GaO₄ groups"}, {"frequency_cm-1": 338, "symmetry": "A1 (∥ c)", "relative_intensity": 82, "raman_active": true, "kinetic_energy": "O 87%", "motion": "stretches Gd–O"}, {"frequency_cm-1": 339, "symmetry": "B1 (∥ a)", "relative_intensity": 2, "raman_active": true, "kinetic_energy": "O 98%", "motion": "stretches Gd–O"}, {"frequency_cm-1": 339, "symmetry": "A2", "relative_intensity": null, "raman_active": true, "kinetic_energy": "O 96%", "motion": "bends GaO₄ groups"}, {"frequency_cm-1": 343, "symmetry": "A1 (∥ c)", "relative_intensity": 0, "raman_active": true, "kinetic_energy": "O 96%", "motion": "bends GaO₄ groups"}, {"frequency_cm-1": 344, "symmetry": "B1 (∥ a)", "relative_intensity": 12, "raman_active": true, "kinetic_energy": "O 98%", "motion": "turns GaO₄ groups"}, {"frequency_cm-1": 355, "symmetry": "A2", "relative_intensity": null, "raman_active": true, "kinetic_energy": "O 98%", "motion": "stretches Gd–O"}, {"frequency_cm-1": 370, "symmetry": "A2", "relative_intensity": null, "raman_active": true, "kinetic_energy": "O 93%", "motion": "stretches Gd–O"}, {"frequency_cm-1": 387, "symmetry": "A1 (∥ c)", "relative_intensity": 6, "raman_active": true, "kinetic_energy": "O 83%, Ga 16%", "motion": "bends GaO₄ groups"}, {"frequency_cm-1": 393, "symmetry": "A1 (∥ c)", "relative_intensity": 26, "raman_active": true, "kinetic_energy": "O 97%", "motion": "stretches Gd–O"}, {"frequency_cm-1": 402, "symmetry": "B1 (∥ a)", "relative_intensity": 6, "raman_active": true, "kinetic_energy": "O 98%", "motion": "stretches Gd–O"}, {"frequency_cm-1": 413, "symmetry": "A2", "relative_intensity": null, "raman_active": true, "kinetic_energy": "O 98%", "motion": "stretches Gd–O"}, {"frequency_cm-1": 413, "symmetry": "B2 (∥ b)", "relative_intensity": 3, "raman_active": true, "kinetic_energy": "O 92%", "motion": "stretches Gd–O"}, {"frequency_cm-1": 429, "symmetry": "B2 (∥ b)", "relative_intensity": 3, "raman_active": true, "kinetic_energy": "O 92%", "motion": "stretches Gd–O"}, {"frequency_cm-1": 479, "symmetry": "B1 (∥ a)", "relative_intensity": 0, "raman_active": true, "kinetic_energy": "O 90%", "motion": "stretches Gd–O"}, {"frequency_cm-1": 510, "symmetry": "B2 (∥ b)", "relative_intensity": 0, "raman_active": true, "kinetic_energy": "O 96%", "motion": "stretches Gd–O"}, {"frequency_cm-1": 543, "symmetry": "A2", "relative_intensity": null, "raman_active": true, "kinetic_energy": "O 95%", "motion": "stretches Gd–O"}, {"frequency_cm-1": 543, "symmetry": "A1 (∥ c)", "relative_intensity": 0, "raman_active": true, "kinetic_energy": "O 96%", "motion": "stretches Gd–O"}, {"frequency_cm-1": 560, "symmetry": "B2 (∥ b)", "relative_intensity": 22, "raman_active": true, "kinetic_energy": "O 89%", "motion": "stretches Ga–O antisymmetrically"}, {"frequency_cm-1": 566, "symmetry": "A1 (∥ c)", "relative_intensity": 0, "raman_active": true, "kinetic_energy": "O 87%", "motion": "stretches Ga–O antisymmetrically"}, {"frequency_cm-1": 567, "symmetry": "B2 (∥ b)", "relative_intensity": 0, "raman_active": true, "kinetic_energy": "O 92%", "motion": "stretches Gd–O"}, {"frequency_cm-1": 579, "symmetry": "B1 (∥ a)", "relative_intensity": 24, "raman_active": true, "kinetic_energy": "O 94%", "motion": "stretches Ga–O antisymmetrically"}, {"frequency_cm-1": 596, "symmetry": "A2", "relative_intensity": null, "raman_active": true, "kinetic_energy": "O 91%"}, {"frequency_cm-1": 610, "symmetry": "A1 (∥ c)", "relative_intensity": 24, "raman_active": true, "kinetic_energy": "O 87%", "motion": "stretches Ga–O antisymmetrically"}, {"frequency_cm-1": 629, "symmetry": "B2 (∥ b)", "relative_intensity": 0, "raman_active": true, "kinetic_energy": "O 96%", "motion": "stretches Ga–O"}, {"frequency_cm-1": 639, "symmetry": "A1 (∥ c)", "relative_intensity": 0, "raman_active": true, "kinetic_energy": "O 98%", "motion": "stretches Ga–O symmetrically"}, {"frequency_cm-1": 664, "symmetry": "B2 (∥ b)", "relative_intensity": 0, "raman_active": true, "kinetic_energy": "O 95%", "motion": "stretches Ga–O"}]}, "structure": {"cell": {"a": 8.984, "b": 11.264, "c": 5.477}, "sites": [["Gd", "4a", 0, 0.1032, 0], ["Gd", "8b", 0.193, 0.3944, 0.0452], ["Ga", "4a", 0, 0.3074, 0.5777], ["O", "4a", 0, 0.2846, 0.2456], ["O", "4a", 0, 0.4594, 0.7142], ["O", "8b", 0.1563, 0.2375, 0.7508], ["O", "8b", 0.16, 0.0152, 0.2741]], "relaxed_in": "r²SCAN", "starting_structure": "a measured one from the Crystallography Open Database"}, "ground_state": {"method": "r²SCAN", "program": "dft", "energy_above_hull_meV_per_atom": 0, "magnetic_order": "antiferromagnetic", "kind_of_order_is_decided_in_this_method": false}, "notes_on_the_results": {"notes": ["The field's k-mesh was a little too coarse. So HSE06's response is corrected by half of the change that PBEsol shows from that mesh to a converged one, since HSE06's electronic permittivity changed by about that share in our tests. Uncorrected, the mean electronic permittivity is 3.75. In our tests HSE06's electronic permittivity was 5% below the measured one in MnO, and 7 to 25% below PBEsol+U's in four oxides.", "The second strongest line, at 338 cm⁻¹, is 82% as strong as the strongest, so a small error could make them change places.", "The Born charges, as means over directions and each element's atoms, are 3.87 for Gd, 2.69 for Ga and −2.39 for O.", "The remaining notes are on the crystal's structure and ground state.", "The magnetic order is undecided, since the lowest states are too close to rank with confidence."]}, "run_times": {"this_property": ["r²SCAN finite-difference Γ-point phonons with their ground state (20 atoms, 48 k-points, spin-polarised): 21 min on 16 vCPUs (AMD EPYC).", "r²SCAN single point with Berry-phase polarisation, 35 runs (20 atoms, 80 k-points, spin-polarised): 71 s to 7.3 min each on 16 vCPUs, summing to 71 min.", "HSE06 single point (20 atoms, 8 k-points, spin-polarised): 1.8 min on 16 vCPUs (Intel Xeon).", "HSE06 DFPT permittivity and Born charges with their ground state (20 atoms, 8 k-points, spin-polarised): 9.2 min on 16 vCPUs (AMD EPYC).", "PBEsol single point (20 atoms, 48 k-points, spin-polarised): 32 s on 4 vCPUs (AMD EPYC).", "PBEsol single point (20 atoms, 175 k-points, spin-polarised): 50 s on 16 vCPUs (AMD EPYC).", "PBEsol single point with band energies, 2 runs (20 atoms, 175 k-points, spin-polarised): 77 s (bands at 78 k-points) and 3.5 min (bands at 10 k-points) on 16 vCPUs.", "PBEsol DFPT permittivity and Born charges with their ground state, 2 runs (20 atoms, spin-polarised): 54 s (8 k-points) and 3.4 min (48 k-points, 96-point k-mesh for the field's response in a reduced basis) on 16 vCPUs (AMD EPYC).", "Together these used 30 vCPU-hours."]}}